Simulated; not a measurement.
{"formula": "PuHgInSb", "space_group": "Pmmm", "property": "orbital make-up of the electronic states", "method": {"name": "r²SCAN+rVV10, with Löwdin's projections of the states", "program": "our DFT code", "known_error": "In our tests on 61 crystals, our DFT code and VASP agreed within 0.05 eV on a centre and 1 point on a share nine times in ten, but another choice of orbitals often changes a share by 10 to 60% of itself, and typically moves a centre by 0.1 eV, or by 0.3 for an early metal's d and 0.7 for a metal's p."}, "notes": ["Our DFT code projects the states on free atoms' orbitals, made orthogonal by Löwdin's method, and our own script averages over energy, so counts and shares are approximate.", "A shell's centre is the mean energy of the middle 80% of its filled states, over all its element's atoms, and its marks are the means around their 10% and 90% points. Its count includes its share of the bonds, so a formally empty shell has one too.", "Energies are from the Fermi level, and states are counted down to −12 eV, or −17 for Pu 6d, Hg 5d, In 5s, In 5p, Sb 5s and Sb 5p. A shell may have gaps between its marks, so its centre is a mean and needn't be a level. Weight in a distant band can pull a mark far out, and the centre too.", "In reality the 5f states of Pu are much changed by spin–orbit coupling and by correlation, which are left out, so their figures are only a rough guide.", "Densities of states are of both spins, and are converged to about 5%, except beside narrow peaks and in dips. Those at the Fermi level are averaged over about 0.1 eV, so beside a steep edge they take in its tail.", "The rest of the states lies in shells that aren't named, such as most elements' outer s, or in no orbital, as between the atoms. Most metals' empty p shells aren't projected on, so their neighbours' counts and shares take in part of that weight.", "The d shell of Pu is wide enough to take in part of the neighbours' states, so its weight in the filled states and at the Fermi level can be too high.", "These states are calculated without spin–orbit coupling, which would split Hg 5d, In 5p and Sb 5p.", "The remaining notes are on the crystal's structure and ground state.", "A partly filled 5f shell has several states in r²SCAN, and a calculation can end in one that is up to 0.1 eV per atom above the lowest, with another gap and another ranking of the magnetic orders. In our tests, r²SCAN's volumes for metals with moments on plutonium ran from 6% too small to 10% too large.", "The ground state's moments on plutonium are the spins alone, without the orbital moments that spin–orbit coupling brings. The real moments on plutonium, and their order, may be quite different, and in many such metals they vanish.", "DFT can miss strong correlation in the 5f bands of plutonium, so the real states at the Fermi level may be quite different.", "r²SCAN+rVV10 can give a metal moments that are too large, or that the real one lacks, and can choose the wrong order."], "structure": {"cell": {"a": 4.374, "b": 4.562, "c": 4.976}, "sites": [["Pu", "1a", 0, 0, 0], ["Hg", "1d", 0.5, 0, 0.5], ["In", "1g", 0, 0.5, 0.5], ["Sb", "1f", 0.5, 0.5, 0]], "relaxed_in": "r²SCAN+rVV10", "starting_structure": "a calculated one from the Alexandria database"}, "values": {"filled_shells": {"Pu 6d": {"electrons_per_atom": 2.8, "centre_eV": -3.44, "lower_mark_eV": null, "upper_mark_eV": -0.7}, "Pu 5f": {"electrons_per_atom": 5.5, "centre_eV": -1.01, "lower_mark_eV": -1.7, "upper_mark_eV": -0.3}, "Hg 5d": {"electrons_per_atom": 9.9, "centre_eV": -7.71, "lower_mark_eV": -8.0, "upper_mark_eV": -7.2}, "In 5s": {"electrons_per_atom": 1.3, "centre_eV": -5.3, "lower_mark_eV": -8.6, "upper_mark_eV": -1.8}, "In 5p": {"electrons_per_atom": 1.9, "centre_eV": -3.28, "lower_mark_eV": null, "upper_mark_eV": -0.6}, "Sb 5s": {"electrons_per_atom": 1.5, "centre_eV": -9.4, "lower_mark_eV": -10.6, "upper_mark_eV": -5.1}, "Sb 5p": {"electrons_per_atom": 3.3, "centre_eV": -2.91, "lower_mark_eV": -6.3, "upper_mark_eV": -1.0}}, "states_at_the_fermi_level_per_eV_per_atom": 0.68, "mean_states_per_eV_per_atom_in_ranges_from_the_fermi_level": {"−1.5 to 0 eV": 1.19, "−0.3 to 0 eV": 0.59, "0 to 0.3 eV": 1.06, "0 to 1.5 eV": 0.7}, "shares_at_the_fermi_level_percent": {"Pu 5f": 67, "In 5p": 11, "Pu 6d": 11, "Sb 5p": 4, "In 5s": 1, "Sb 5s": 1, "the rest": 4}, "states_at_the_fermi_level_per_eV_per_atom_of_its_element": {"Pu 6d": 0.3, "Pu 5f": 1.81, "Hg 5d": 0.012, "In 5s": 0.03, "In 5p": 0.31, "Sb 5s": 0.019, "Sb 5p": 0.1}}, "ground_state": {"method": "r²SCAN+rVV10", "program": "our DFT code", "energy_above_hull_meV_per_atom": 0, "magnetic_order": "antiferromagnetic"}, "notes_on_the_results": {"notes": ["Part of Pu 6d lies far down, among the s bands, which pull its lower mark down to −8.8 eV, so that isn't given as a value.", "Part of In 5p lies far down, among the s bands, which pull its lower mark down to −8.7 eV, so that isn't given as a value.", "Within 1.5 eV of the Fermi level the density of states, per eV and atom and averaged over about 0.1 eV, is highest (2.38) at −1.10 eV. It stays above half of that from −1.38 to −0.83 eV. Within 1.5 eV of the Fermi level it is lowest (0.48) at +1.45 eV."]}, "run_times": {"this_property": ["Our DFT code, r²SCAN+rVV10 single point with density of states (8 atoms, 288 k-points, 1,500-point k-mesh for the density of states, spin-polarised): 57 s on 16 vCPUs (Intel Xeon)."]}}